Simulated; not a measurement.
{"formula": "HgZnTe2", "space_group": "I-42d", "property": "Seebeck coefficient against doping and temperature", "of": {"carriers": "electrons"}, "method": {"name": "Boltzmann equation at a constant relaxation time, on HSE06's bands with spin–orbit coupling, as our own script fitted them to its levels and r²SCAN's", "program": "The DFT code and BoltzTraP2 26.3.1", "known_error": "In our tests on 16 doped crystals with gaps under 1 eV in r²SCAN, it missed 66 measured coefficients by 20 μV/K in the median, and nine in ten by under 70."}, "notes": ["BoltzTraP2 interpolated the bands from 111 k-points that symmetry leaves distinct, and misses further points near the edges by about 1 meV.", "Each mass is that of one parabolic band with as many electrons and the same conductivity or Seebeck coefficient.", "The values without an axis are for grains of all orientations side by side.", "While one sign of carrier conducts, the coefficient depends on how the relaxation time changes with energy, and not on its length. The second set of values has scattering in proportion to the density of states, which in doped crystals missed measurements by more, nearly always falling short, and sometimes had the wrong sign.", "Doping only moves the Fermi level in the static crystal's bands, which is crude at 10²¹ per cm³. Phonon drag and polarons are left out, and whether the crystal can be so doped or so heated isn't calculated.", "The remaining notes are on the crystal's structure and ground state.", "The ground state's two gaps alone don't show whether spin–orbit coupling has inverted the bands.", "Without spin–orbit coupling, a narrow gap in r²SCAN+rVV10 of a compound of Sb, Te, Hg or Tl can be too wide as well as too narrow.", "With spin–orbit coupling a gap in r²SCAN+rVV10 is usually too narrow, unless the bands are inverted, so it needn't be nearer the real one than the gap without."], "caution": "Some of these results are doubtful; see the notes after them.", "structure": {"cell": {"a": 6.312, "c": 12.513}, "sites": [["Hg", "4a", 0, 0, 0], ["Zn", "4b", 0, 0, 0.5], ["Te", "8d", 0.2757, 0.25, 0.125]], "relaxed_in": "r²SCAN+rVV10", "starting_structure": "a calculated one from the Open Quantum Materials Database"}, "values": {"net_doping_per_cm3": [1e+18, 1e+19, 1e+20, 1e+21], "seebeck_coefficient_microvolt_per_K": {"300 K": [-160, -50, null, null], "600 K": [-247, -97, null, null], "900 K": [-305, -140, null, null]}, "seebeck_coefficient_with_scattering_by_density_of_states_microvolt_per_K": {"300 K": [-109, -17, null, null], "600 K": [-184, -42, null, null], "900 K": [-234, -70, null, null]}, "seebeck_coefficient_by_axis_microvolt_per_K": {"a": {"300 K": [-160, -50, null, null], "600 K": [-248, -98, null, null], "900 K": [-305, -141, null, null]}, "c": {"300 K": [-160, -49, null, null], "600 K": [-247, -96, null, null], "900 K": [-303, -138, null, null]}}, "conductivity_over_relaxation_time_1e18_per_ohm_m_s": {"300 K": [0.37, 2.8, null, null], "600 K": [0.33, 2.7, null, null], "900 K": [0.29, 2.5, null, null]}, "conductivity_over_relaxation_time_by_axis_1e18_per_ohm_m_s": {"a": {"300 K": [0.38, 2.9, null, null], "600 K": [0.34, 2.7, null, null], "900 K": [0.3, 2.5, null, null]}, "c": {"300 K": [0.36, 2.7, null, null], "600 K": [0.32, 2.6, null, null], "900 K": [0.28, 2.4, null, null]}}, "undoped_seebeck_coefficient_microvolt_per_K": {"600 K": -468, "900 K": -303}, "undoped_seebeck_coefficient_with_scattering_by_density_of_states_microvolt_per_K": {"600 K": -653, "900 K": -431}, "undoped_seebeck_coefficient_by_axis_microvolt_per_K": {"a": {"600 K": -473, "900 K": -307}, "c": {"600 K": -458, "900 K": -293}}, "undoped_conductivity_over_relaxation_time_1e18_per_ohm_m_s": {"600 K": 0.0014, "900 K": 0.031}, "undoped_conductivity_over_relaxation_time_by_axis_1e18_per_ohm_m_s": {"a": {"600 K": 0.0014, "900 K": 0.032}, "c": {"600 K": 0.0013, "900 K": 0.03}}, "undoped_carriers_of_each_sign_per_cm3": {"600 K": 3400000000000000.0, "900 K": 8.9e+16}, "fermi_level_above_the_conduction_band_bottom_eV": {"300 K": [0.04, 0.21, null, null], "600 K": [0.0, 0.19, null, null], "900 K": [-0.07, 0.16, null, null]}, "conductivity_mass_in_electron_masses": {"300 K": [0.076, 0.1, null, null], "600 K": [0.086, 0.11, null, null], "900 K": [0.097, 0.11, null, null]}, "seebeck_mass_in_electron_masses": {"300 K": [0.067, 0.078, null, null], "600 K": [0.072, 0.081, null, null], "900 K": [0.077, 0.086, null, null]}, "highest_power_factor_over_relaxation_time_1e10_W_per_m_K2_s": {"300 K": 0.97, "600 K": 2.6, "900 K": 5.1}, "doping_at_that_power_factor_per_cm3": {"300 K": 1e+18, "600 K": 5e+18, "900 K": 7e+19}, "seebeck_coefficient_at_that_power_factor_microvolt_per_K": {"300 K": -137, "600 K": -134, "900 K": -70}, "with_a_coefficient_of_at_least_100_microvolt_per_K": {"highest_power_factor_over_relaxation_time_1e10_W_per_m_K2_s": {"900 K": 4.9}, "doping_at_that_power_factor_per_cm3": {"900 K": 1e+19}, "seebeck_coefficient_at_that_power_factor_microvolt_per_K": {"900 K": -127}}, "gap_of_these_bands_eV": 0.79}, "ground_state": {"method": "r²SCAN+rVV10", "program": "dft", "energy_above_hull_meV_per_atom": 3, "magnetic_order": "none"}, "notes_on_the_results": {"notes": ["The bands are r²SCAN's, corrected by a fit to HSE06's own levels at 35 k-points. Near the edges the fit misses a point that is left out of it by about 4 meV, on average.", "The bands have a gap of 0.79 eV, against a gap of 0.37 eV in r²SCAN with spin–orbit coupling. HSE06 was made self-consistent on a thin k-mesh, which can widen a narrow gap by about 0.05 eV.", "Within 0.3 eV of their bottom, the conduction bands have minima at Γ (one valley).", "The undoped values hang on the gap, and the coefficient above all on the assumption that electrons and holes have the same relaxation time. At 600 and 900 K they hold only for a perfect crystal, since a real one's defects can outnumber so few carriers. At 300 K the gap is too wide for the sums to give them.", "A null Seebeck coefficient at one doping is where the Fermi level would lie over 0.5 eV beyond the gap, which wasn't calculated.", "The highest power factor is sought among the dopings of 10¹⁷ to 10²¹ per cm³ that give the coefficient the carriers' own sign, and leave the Fermi level within 0.5 eV of the gap. At 900 K it is still rising at one of those limits. At 900 K its coefficient is under 100 μV/K in size, so the carriers' own conduction of heat would leave a poor thermoelectric."]}, "run_times": {"this_property": ["r²SCAN single point, 2 runs (8 atoms): 8 s (36 k-points) and 12 s (147 k-points) on 4 vCPUs (AMD EPYC).", "r²SCAN single point with band energies, 2 runs (8 atoms, 5×5×5 k-mesh): 12 s (bands at 3 k-points) and 24 s (bands at 61 k-points) on 4 vCPUs (AMD EPYC).", "r²SCAN+SOC single point with band energies, 4 runs (8 atoms, 75 k-points): from 17 s (bands at 20 k-points) to 30 s (bands at 60 k-points) on 16 vCPUs (AMD EPYC), summing to 92 s.", "r²SCAN+SOC single point with band energies (8 atoms, 75 k-points, bands at 5 k-points): 32 s on 4 vCPUs (AMD EPYC).", "Gaussian-process model of a hybrid's correction to the bands, 3 runs: 1 s each on 4 vCPUs (AMD EPYC), summing to 3 s.", "HSE06+SOC single point with band energies, 2 runs (8 atoms, 16 k-points, light settings): 3.7 min (bands at 12 k-points) and 3.7 min (bands at 18 k-points) on 16 vCPUs (AMD EPYC).", "BoltzTraP2, band interpolation and Boltzmann transport (8 atoms, 10 bands, 111 irreducible k-points): 7 s on 4 vCPUs (AMD EPYC).", "BoltzTraP2, band interpolation and search for valleys (8 atoms, 10 bands, 111 irreducible k-points): 7 s on 4 vCPUs (AMD EPYC).", "Together these used 2.5 vCPU-hours."]}}